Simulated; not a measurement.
{"formula": "FeO", "space_group": "C2/c", "property": "electric field gradients and quadrupole couplings", "method": {"name": "r²SCAN+U (U = 2.5 eV on Fe)", "program": "dft", "known_error": "In our tests on 74 crystals, none a known magnet or with a U, 83 quadrupole couplings lay typically 10% from the measured ones, but small ones can be far off, and in four salts with nearly degenerate d orbitals Fe's Mössbauer splittings were mostly 1.6 to 3 times too large."}, "notes": ["The gradients are for atoms at rest. Vzz is the tensor's principal value of largest size. A coupling is the size of eQVzz/h, for the isotope's tabulated quadrupole moment Q (Stone, IAEA, INDC(NDS)-0833, 2021).", "The gradients are those of the magnetic state, whose order, uneven filling of the orbitals or slight distortion can give a site a gradient or an asymmetry that the structure's symmetry forbids. Where it makes a site's atoms differ, the largest is given. An NQR line leaves out the hyperfine field of that order, which would split it.", "The remaining notes are on the crystal's structure and ground state.", "In our tests on oxides, the gap in r²SCAN with a U missed measured ones by 0.5 eV on average, and was about as often too wide as too narrow.", "r²SCAN+U can choose the wrong magnetic order, or give one to a crystal that really has none.", "With a U, an order of the d orbitals can distort a crystal far more than it really does."], "caution": "The crystal's structure or ground state is in some doubt; see the notes after the results.", "structure": {"cell": {"a": 5.416, "b": 3.06, "c": 5.362, "beta": 112.07}, "sites": [["Fe", "4c", 0.25, 0.25, 0], ["O", "4e", 0, 0.2037, 0.25]], "relaxed_in": "r²SCAN+U (U = 2.5 eV on Fe)", "starting_structure": "a calculated one from the Materials Project"}, "values": {"sites": {"Fe": {"Vzz_1e21_V_per_m2": 13.6, "asymmetry": 0.1}, "O": {"Vzz_1e21_V_per_m2": -0.96, "asymmetry": 0.33, "Vzz_axis": "towards a neighbouring Fe", "isotope": "17O", "quadrupole_coupling_size_MHz": 0.595, "highest_NQR_line_MHz": 0.175}}}, "ground_state": {"method": "r²SCAN+U", "program": "dft", "energy_above_hull_meV_per_atom": 10, "magnetic_order": "antiferromagnetic"}, "notes_on_the_results": {"notes": ["By Löwdin's projections, O's p orbital along the axis of Vzz holds 1.78 electrons, and the two across it 1.75 each on average. These counts move charge from anions to cations, so they compare only between sites with like neighbours, and to about 0.03 electron. In our tests an imbalance of under 0.2 electron followed the gradient poorly.", "The remaining notes are on the crystal's structure and ground state.", "The crystal's relaxation began in space group C2/m with 4 atoms in the primitive cell, and didn't keep that symmetry.", "The lowest calculated mixture of competing phases rests on the fitted energy of Fe, with which that metal's compounds are usually off by 0.1 eV for each of its atoms, and seldom by over 0.3. Alloys and other metal-rich compounds of Fe are left out in r²SCAN+U, and one of them might lower the mixture.", "The electrons with a U may settle in several states, and this is the lowest that a search found in this cell."]}, "run_times": {"this_property": ["r²SCAN+U single point with electric field gradients (8 atoms, 432 k-points, spin-polarised): 14 s on 16 vCPUs (AMD EPYC).", "r²SCAN+U single point (8 atoms, 432 k-points, spin-polarised): 14 s on 16 vCPUs (AMD EPYC).", "Together these used 7.5 vCPU-minutes."]}}